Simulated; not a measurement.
{"formula": "Mn2O3F", "space_group": "Amm2", "property": "electric field gradients and quadrupole couplings", "method": {"name": "r²SCAN+U (U = 1.7 eV on Mn)", "program": "dft", "known_error": "In our tests on 74 crystals, none a known magnet or with a U, 83 quadrupole couplings lay typically 10% from the measured ones, but small ones can be far off, and in four salts with nearly degenerate d orbitals Fe's Mössbauer splittings were mostly 1.6 to 3 times too large."}, "notes": ["The gradients are for atoms at rest. Vzz is the tensor's principal value of largest size. A coupling is the size of eQVzz/h, for the isotope's tabulated quadrupole moment Q (Stone, IAEA, INDC(NDS)-0833, 2021). A site's number counts its element's sites in the structure's order.", "The gradients are those of the magnetic state, whose order, uneven filling of the orbitals or slight distortion can give a site a gradient or an asymmetry that the structure's symmetry forbids. Where it makes a site's atoms differ, the largest is given. An NQR line leaves out the hyperfine field of that order, which would split it.", "The remaining notes are on the crystal's structure and ground state.", "r²SCAN+U can choose the wrong magnetic order, or give one to a crystal that really has none."], "caution": "The crystal's structure or ground state is in some doubt; see the notes after the results.", "values": {"sites": {"Mn1": {"Vzz_1e21_V_per_m2": -2.35, "asymmetry": 0.58, "Vzz_axis": "along a", "isotope": "55Mn", "quadrupole_coupling_size_MHz": 18.7, "highest_NQR_line_MHz": 5.31}, "Mn2": {"Vzz_1e21_V_per_m2": 0.68, "asymmetry": 0.04, "Vzz_axis": "along b (towards a neighbouring O)", "isotope": "55Mn", "quadrupole_coupling_size_MHz": 5.39, "highest_NQR_line_MHz": 1.62}, "Mn3": {"Vzz_1e21_V_per_m2": -2.12, "asymmetry": 0.58, "Vzz_axis": "along b (towards a neighbouring O)", "isotope": "55Mn", "quadrupole_coupling_size_MHz": 16.9, "highest_NQR_line_MHz": 4.79}, "Mn4": {"Vzz_1e21_V_per_m2": -1.97, "asymmetry": 0.51, "Vzz_axis": "at 85° to its shortest bond (to O)", "isotope": "55Mn", "quadrupole_coupling_size_MHz": 15.7, "highest_NQR_line_MHz": 4.51}, "O1": {"Vzz_1e21_V_per_m2": -11.7, "asymmetry": 0.55, "isotope": "17O", "quadrupole_coupling_size_MHz": 7.26, "highest_NQR_line_MHz": 2.07}, "O2": {"Vzz_1e21_V_per_m2": -12.7, "asymmetry": 0.51, "isotope": "17O", "quadrupole_coupling_size_MHz": 7.87, "highest_NQR_line_MHz": 2.26}, "O3": {"Vzz_1e21_V_per_m2": -11.9, "asymmetry": 0.23, "isotope": "17O", "quadrupole_coupling_size_MHz": 7.37, "highest_NQR_line_MHz": 2.19}, "O4": {"Vzz_1e21_V_per_m2": -11.7, "asymmetry": 0.03, "isotope": "17O", "quadrupole_coupling_size_MHz": 7.24, "highest_NQR_line_MHz": 2.17}, "F1": {"Vzz_1e21_V_per_m2": 11.2, "asymmetry": 0.67}, "F2": {"Vzz_1e21_V_per_m2": 11.1, "asymmetry": 0.79}}}, "structure": {"cell": {"a": 8.895, "b": 6.229, "c": 6.506}, "sites": [["Mn", "2a", 0, 0, 0], ["Mn", "2b", 0.5, 0, 0.4831], ["Mn", "4c", 0.1665, 0, 0.4745], ["Mn", "4c", 0.3323, 0, 0.9517], ["O", "2a", 0, 0, 0.2867], ["O", "4c", 0.3306, 0, 0.6642], ["O", "4e", 0.5, 0.1957, 0.9574], ["O", "8f", 0.1672, 0.1916, 0.979], ["F", "2a", 0, 0, 0.701], ["F", "4c", 0.3431, 0, 0.2567]], "relaxed_in": "r²SCAN+U (U = 1.7 eV on Mn)", "starting_structure": "a calculated one from the Materials Project"}, "ground_state": {"method": "r²SCAN+U", "program": "dft", "energy_above_hull_meV_per_atom": 46, "magnetic_order": "ferromagnetic", "kind_of_order_is_decided_in_this_method": false}, "notes_on_the_results": {"notes": ["By Löwdin's projections, Mn1's d orbitals hold 4.91 electrons, and dxy + dx²−y² − (dxz + dyz)/2 − dz² is +0.05, with z along the axis of Vzz; Mn3's d orbitals hold 4.99 electrons, and dxy + dx²−y² − (dxz + dyz)/2 − dz² is +0.09, with z along the axis of Vzz; Mn4's d orbitals hold 4.91 electrons, and dxy + dx²−y² − (dxz + dyz)/2 − dz² is +0.06, with z along the axis of Vzz. These counts move charge from anions to cations, so they compare only between sites with like neighbours, and to about 0.03 electron. A positive imbalance makes Vzz more positive, but uneven p orbitals, which aren't counted, often outweigh it.", "At O1, O2, O3, O4, F1 and F2, a coarser mesh of k-points may change the gradient by up to a quarter, or by 0.04 × 10²¹ V/m² where it is small.", "The remaining notes are on the crystal's structure and ground state.", "Another structure of this formula, one from the Materials Project in space group Amm2 too but with its atoms arranged differently, lies 12 meV per atom below the crystal.", "The electrons with a U may settle in several states, and this is the lowest that a search found in this cell.", "The crystal comes out as a metal with its U, which suits insulators: a U favours moments, and an order of charges or orbitals that would open a gap can be missed."]}, "run_times": {"this_property": ["r²SCAN+U single point with electric field gradients, 2 runs (18 atoms, spin-polarised): 84 s (486 k-points) and 2.8 min (980 k-points) on 16 vCPUs (Intel Xeon).", "r²SCAN+U single point (18 atoms, 486 k-points, spin-polarised): 1.9 min on 16 vCPUs (Intel Xeon).", "Together these used 96 vCPU-minutes."]}}